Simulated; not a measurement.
{"formula": "Fe2MnGe", "space_group": "F-43m", "property": "optical response and colour of a metal", "method": {"name": "r²SCAN", "program": "dft", "known_error": "In our tests on 21 metals, its reflectance near 633 nm missed the measured one by 4 percentage points in the median, but by 19 to 28 in copper, TiN and AuAl₂, and in an earlier test by 38 in VN."}, "notes": ["The spectrum is that of independent particles, without local fields or spin–orbit coupling. The free electrons' damping isn't calculated, but taken as 0.1 eV. The transitions between bands are smeared by 0.1 eV, and their lifetimes, which would smooth peaks and dips, are left out.", "A reflectance is a flat surface's at normal incidence, and the colour is that of its mirror reflection in daylight. They and ε are means over polarisations. The film is free-standing and has that mean ε, and the sunlight is AM1.5G. The sphere is far smaller than the wavelength, and a value for a range is a mean over photon energy. The dip is the lowest clear local minimum from 390 to 750 nm, and its place is only rough.", "These are the figures of the magnetic order that is given, and can change much with that order. The plasma energy and colour can be far off if the moments are false.", "The lowest plasmon is taken as the first energy at which ε₁ rises through zero with an ε₂ under 2, or under 5 if that zero is sharp. The strongest peak of energy loss can lie far higher. Over 8 eV ε₁ often grazes zero, so the plasmon can be many eV wide, and another zero could have counted. Its energy hasn't been tested against measurement.", "The remaining notes are on the crystal's structure and ground state.", "r²SCAN puts the magnetic metals Cr, Fe and Co too low in energy beside many of their compounds, so one that has been made can seem unstable, most of all where that element is among its competing phases.", "r²SCAN can give a metal moments that are too large, or that the real one lacks, and can choose the wrong order."], "caution": "The crystal's structure or ground state is in some doubt; see the notes after the results.", "structure": {"cell": {"a": 5.868}, "sites": [["Fe", "4a", 0, 0, 0], ["Fe", "4c", 0.25, 0.25, 0.25], ["Mn", "4b", 0.5, 0.5, 0.5], ["Ge", "4d", 0.75, 0.75, 0.75]], "relaxed_in": "r²SCAN", "starting_structure": "a calculated one from the Open Quantum Materials Database"}, "values": {"unscreened_plasma_energy_of_free_electrons_eV": 5.74, "lowest_plasmon_eV": 19.24, "interband_onset_eV": null, "reflectance_percent": {"450 nm": 44, "550 nm": 48, "633 nm": 51, "650 nm": 51}, "permittivity_at_633_nm": {"ε1": 0.61, "ε2": 18}, "dip_in_reflectance": {"wavelength_nm": 480, "reflectance_percent": 42}, "interband_ε2": {"0.5 eV": 37, "0.75 eV": 27, "1 eV": 16, "1.25 eV": 14, "1.5 eV": 14, "2 eV": 17, "3 eV": 13, "5 eV": 7.4}, "colour_CIELAB": {"L*": 75, "a*": 3, "b*": 5, "C*": 6}, "sunlight_absorbed_by_an_opaque_piece_percent": 43, "daylight_through_a_10_nm_film_percent": 30, "absorption_of_a_small_sphere_in_water_um2_per_um3": {"400 to 700 nm": 16, "700 to 1350 nm": 7.9}, "mean_interband_ε2_from_800_to_2500_nm": 20}, "ground_state": {"method": "r²SCAN", "program": "dft", "energy_above_hull_meV_per_atom": 78, "magnetic_order": "ferromagnetic", "kind_of_order_is_decided_in_this_method": false}, "notes_on_the_results": {"notes": ["The mean ε₁ first rises through zero at 1.64 eV, but with an ε₂ of 15 that is too damped to count as a plasmon. The lowest zero that is sharp, or has little loss, is the plasmon at 19.24 eV.", "Up to 8 eV, the mean ε₂ of the transitions between bands has local peaks of 18 at 2.0 eV and 9.3 at 5.7 eV. It is already over 1 at 0.3 eV, the lowest energy that is looked at, so no onset is given. A clear window, in which it stays under 1 just above the plasmon, is looked for only where the plasmon lies under 5 eV.", "The absorption of a small sphere of it in water has no strong, clear peak between 0.5 and 5 eV, but rises to 59 μm² per μm³ by 5 eV. The sphere's plasmon needs ε₁ near −3.5 and a small ε₂.", "The remaining notes are on the crystal's structure and ground state.", "The magnetic order is undecided, since the lowest states are too close to rank with confidence."]}, "run_times": {"this_property": ["r²SCAN single point with independent-particle optics (4 atoms, 16×16×16 k-mesh, 68 bands, k·p interpolation between the k-points, spin-polarised): 91 s on 4 vCPUs (AMD EPYC)."]}}